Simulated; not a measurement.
{"material": "amorphous SiO₂/largely crystalline HfO₂ with an oxide layer of 50% Na and 50% Nb", "family": "dipole layers between amorphous silica and largely crystalline hafnia", "design": {"dopant": "Na", "codopant": "Nb", "share": 50}, "added_cations_1e14_per_cm2": {"Na": 3.63, "Nb": 3.63}, "method": "Learned potentials made this structure. NEP89 quenched the two films, and PET-MAD relaxed them, and then, with every mass set to 25 u, melted the middle of the stack at 5000 K, held it at 3200 K for 4.5 ps, cooled it to 1400 K in 9 ps and then to 100 K, and relaxed it. r²SCAN at 500 eV (PAW, Γ point, dipole correction) then relaxed it for up to 12 steps, towards 0.12 eV/Å. Atoms tagged 0 stayed where the potentials put them, and those tagged 2 moved as one body. The undoped stacks' and crystalline oxides' values were calculated beforehand in the DFT code, with the same PAW files. A threshold shift is the vacuum step of a blank, which is the same stack with a layer of HfO₂, less this stack's.", "check_against_measurements": "This method missed its check: for six elements, differences between mean shifts were 0.32 V off, where 0.25 was allowed and predicting no change gives 0.44. That supports a large change's direction, and not its size. The other quantities are unchecked. No measured shift was compared for Na. No measured shift was compared for Nb.", "limits": "There is no silicon channel, gate metal or fixed charge, and the layer was put at the interface by hand. The potentials have no explicit long-range electrostatics. PET-MAD's energies favour large dipoles more than r²SCAN's do, so it probably exaggerates differences between layers. The slab's free faces can set its gap. The melt's height is fixed by an assumed volume for each oxide, which the added thickness mostly repeats.", "note": "This is one small glass. Its step scatters from glass to glass by 0.6 to 1.2 V, depending on the layer, so only the mean of many is a prediction. A state's shares are as the DFT code divides it among the atoms, and another division would give other shares.", "zero_of_the_shifts": "The blank only adds HfO₂ to HfO₂, which should shift nothing, yet its vacuum step lies 0.26 ± 0.05 V from that of the stack with no layer, for an unknown cause. So the zero of these shifts is unsure by about that much, and those from the blank were mostly more negative than the measured ones.", "threshold_shift_of_all_cells_V": {"mean": -1.181, "standard_error": 0.086, "cells": 126, "mean_from_the_stack_with_no_layer": -0.92}, "r2SCAN": {"vacuum_step_hafnia_less_silica_eV": -0.73, "slab_gap_eV": 3.487, "highest_filled_state_shares": {"O": 0.95, "Si": 0.0, "Hf": 0.05, "Na": 0.0, "Nb": 0.0}, "lowest_empty_state_shares": {"O": 0.33, "Si": 0.02, "Hf": 0.05, "Na": 0.0, "Nb": 0.6}, "threshold_shift_V": -0.186, "largest_force_left_eV_per_angstrom": 0.085, "dopants": {"Na": {"effective_coordination_number": 4.29, "oxygen_bond_angstrom": 2.424, "share_of_its_oxygens_on_Si": 0.22, "share_of_its_oxygens_on_Hf": 0.78}, "Nb": {"effective_coordination_number": 4.37, "oxygen_bond_angstrom": 1.907, "share_of_its_oxygens_on_Si": 0.35, "share_of_its_oxygens_on_Hf": 0.65}}, "Si_O_Si_bridges": 42, "oxygens_on_one_Si": 12, "O_O_bonds": 0}, "structure_from_the_learned_potentials": {"cell_angstrom": [10.5, 10.5, 30.0], "elements": "O O O O O O O O O O Si O O Si O Si O Si Si Si O O Si O Si Si O O O O O O O O O Si Si Si Si O O O O Si Si Si Si O O O O O O Si O Si Si Si O Si Si O O O Si O O O O O O O O O Hf O O Hf O O O O Hf Hf O Hf Hf O O O O O O O Hf Hf Hf O O O Hf O O O O Hf O O O O O Hf Hf O O O O Hf O O O Hf Hf O O Hf Hf O O O Hf O Hf O O Hf Hf O Hf O Hf O O O Na O Nb O Na O O O Na Nb Nb O O O Nb O Na O O O", "tags": "11111101011001100110110011000111111010000000110010101101010001010100000021221212222211112112111112211221111222121222221121212211222221111121221111111111111111111111", "positions_angstrom": [[1.87, 5.98, 12.67], [7.414, 6.617, 13.387], [9.8, 10.237, 11.387], [1.506, 0.422, 10.106], [10.065, 5.204, 11.591], [10.255, 5.555, 14.307], [4.453, 9.65, 7.233], [4.672, 1.762, 13.56], [8.537, 1.467, 6.784], [8.27, 6.991, 10.915], [3.463, 5.668, 12.379], [7.376, 3.233, 5.471], [0.946, 4.693, 7.473], [3.441, 2.744, 12.98], [5.903, 0.126, 11.079], [6.876, 3.673, 9.394], [5.668, 2.308, 6.996], [9.818, 0.997, 12.466], [1.493, 1.947, 10.69], [7.638, 4.477, 6.512], [7.667, 4.518, 10.519], [6.934, 2.133, 9.933], [7.037, 1.801, 6.256], [3.736, 7.984, 9.292], [9.435, 6.137, 15.61], [0.007, 10.3, 9.95], [4.227, 7.091, 6.885], [0.634, 2.072, 7.064], [2.06, 8.692, 7.366], [7.342, 10.265, 16.151], [1.039, 8.86, 15.348], [3.934, 6.145, 10.918], [7.156, 2.53, 18.786], [0.172, 2.14, 11.619], [9.977, 7.519, 12.763], [10.15, 5.696, 7.497], [8.372, 7.572, 12.43], [1.544, 3.213, 7.802], [5.978, 0.838, 9.643], [6.539, 0.26, 5.879], [0.088, 8.867, 9.198], [5.784, 6.479, 8.862], [7.687, 3.846, 8.01], [4.573, 2.698, 8.122], [6.172, 9.301, 11.958], [4.849, 7.128, 10.056], [0.469, 8.68, 7.616], [9.09, 5.178, 6.371], [5.681, 8.036, 11.09], [5.279, 3.87, 9.037], [4.422, 6.402, 13.494], [10.352, 9.984, 6.841], [2.709, 2.008, 11.753], [1.378, 10.232, 14.584], [9.738, 0.863, 8.971], [0.237, 6.053, 12.838], [5.798, 6.813, 7.254], [8.928, 5.59, 10.478], [4.536, 1.378, 9.078], [9.944, 0.983, 7.371], [3.575, 8.362, 7.703], [7.696, 9.034, 12.414], [6.461, 5.6, 6.425], [2.921, 3.228, 14.419], [6.073, 9.755, 7.096], [8.459, 1.525, 13.007], [9.519, 5.755, 8.99], [6.605, 8.215, 6.944], [3.15, 3.108, 7.461], [6.627, 10.364, 8.512], [1.504, 2.949, 9.39], [10.481, 7.232, 7.099], [4.683, 1.384, 22.711], [2.165, 0.69, 15.662], [1.181, 8.105, 24.101], [1.178, 9.359, 22.518], [6.018, 7.256, 15.912], [6.429, 5.52, 23.001], [8.189, 5.136, 15.943], [1.183, 6.633, 22.713], [6.429, 4.146, 24.471], [8.177, 9.361, 22.518], [9.93, 5.522, 23.001], [4.682, 2.853, 24.103], [4.682, 1.06, 16.15], [1.161, 6.034, 20.199], [4.834, 7.876, 17.396], [6.49, 8.083, 20.508], [8.18, 6.636, 22.711], [3.965, 8.232, 19.527], [9.46, 2.741, 17.076], [1.183, 4.108, 22.521], [2.877, 0.003, 20.871], [6.41, 0.285, 20.894], [3.034, 1.171, 17.436], [3.298, 5.124, 17.568], [4.724, 10.013, 20.093], [2.932, 1.706, 24.529], [2.93, 4.147, 24.479], [7.876, 10.341, 18.578], [8.109, 9.597, 20.391], [9.926, 1.707, 24.528], [2.932, 6.957, 24.529], [6.633, 2.646, 16.328], [2.921, 7.084, 17.083], [6.415, 0.967, 17.665], [6.064, 4.145, 14.137], [6.43, 9.397, 24.476], [8.181, 1.389, 22.702], [4.68, 6.636, 22.709], [3.337, 3.117, 17.186], [9.928, 0.271, 23.002], [1.052, 8.003, 17.124], [6.429, 6.955, 24.528], [9.93, 6.957, 24.527], [4.686, 9.36, 22.516], [4.677, 4.108, 22.52], [2.93, 0.271, 23.001], [6.438, 5.493, 20.86], [4.798, 5.934, 18.597], [1.179, 1.384, 22.718], [4.849, 6.736, 20.495], [4.682, 8.105, 24.101], [9.943, 0.128, 20.785], [2.931, 9.398, 24.47], [8.18, 2.855, 24.097], [4.77, 3.107, 15.4], [8.403, 4.949, 18.762], [8.18, 4.113, 22.515], [6.435, 1.704, 24.526], [8.179, 8.105, 24.102], [9.929, 4.149, 24.472], [6.433, 0.268, 23.0], [4.099, 9.063, 15.834], [9.274, 8.028, 20.249], [1.143, 9.703, 20.186], [8.05, 6.491, 19.973], [7.451, 7.533, 18.157], [1.18, 2.857, 24.105], [4.621, 5.044, 15.973], [2.931, 5.519, 23.006], [9.925, 9.398, 24.473], [1.815, 10.398, 18.425], [8.803, 7.661, 15.53], [8.758, 1.419, 15.184], [1.67, 4.948, 18.708], [5.975, 5.976, 14.51], [5.428, 9.623, 18.114], [6.785, 2.712, 12.455], [1.242, 7.838, 19.345], [3.918, 4.12, 12.261], [9.849, 5.519, 20.857], [5.574, 2.942, 20.535], [4.21, 10.323, 14.538], [8.201, 8.796, 16.983], [4.536, 1.226, 18.898], [9.921, 9.102, 17.595], [2.646, 9.976, 13.549], [8.029, 3.689, 17.398], [0.175, 0.466, 13.813], [8.885, 3.166, 20.501], [5.376, 9.479, 13.358], [0.092, 6.34, 16.758], [3.026, 5.863, 20.929]]}, "structure_after_r2SCAN": {"cell_angstrom": [10.5, 10.5, 30.0], "elements": "O O O O O O O O O O Si O O Si O Si O Si Si Si O O Si O Si Si O O O O O O O O O Si Si Si Si O O O O Si Si Si Si O O O O O O Si O Si Si Si O Si Si O O O Si O O O O O O O O O Hf O O Hf O O O O Hf Hf O Hf Hf O O O O O O O Hf Hf Hf O O O Hf O O O O Hf O O O O O Hf Hf O O O O Hf O O O Hf Hf O O Hf Hf O O O Hf O Hf O O Hf Hf O Hf O Hf O O O Na O Nb O Na O O O Na Nb Nb O O O Nb O Na O O O", "tags": "11111101011001100110110011000111111010000000110010101101010001010100000021221212222211112112111112211221111222121222221121212211222221111121221111111111111111111111", "positions_angstrom": [[1.865, 5.955, 12.614], [7.404, 6.588, 13.319], [9.836, 10.231, 11.385], [1.521, 0.41, 10.063], [10.055, 5.18, 11.557], [10.256, 5.488, 14.246], [4.453, 9.65, 7.233], [4.702, 1.734, 13.511], [8.537, 1.467, 6.784], [8.281, 7.002, 10.878], [3.455, 5.642, 12.332], [7.376, 3.233, 5.471], [0.946, 4.693, 7.473], [3.46, 2.7, 12.935], [5.908, 0.11, 11.067], [6.876, 3.673, 9.394], [5.668, 2.308, 6.996], [9.852, 0.992, 12.455], [1.527, 1.923, 10.667], [7.638, 4.477, 6.512], [7.654, 4.526, 10.516], [6.936, 2.132, 9.927], [7.037, 1.801, 6.256], [3.736, 7.984, 9.292], [9.43, 6.078, 15.54], [0.017, 10.298, 9.94], [4.227, 7.091, 6.885], [0.634, 2.072, 7.064], [2.06, 8.692, 7.366], [7.331, 10.209, 16.055], [1.05, 8.815, 15.291], [3.934, 6.105, 10.871], [7.183, 2.467, 18.698], [0.231, 2.122, 11.624], [9.978, 7.49, 12.736], [10.15, 5.696, 7.497], [8.375, 7.561, 12.4], [1.544, 3.213, 7.802], [5.978, 0.838, 9.643], [6.539, 0.26, 5.879], [0.088, 8.867, 9.198], [5.784, 6.479, 8.862], [7.687, 3.846, 8.01], [4.573, 2.698, 8.122], [6.179, 9.284, 11.944], [4.845, 7.12, 10.05], [0.469, 8.68, 7.616], [9.09, 5.178, 6.371], [5.677, 8.018, 11.087], [5.279, 3.87, 9.037], [4.418, 6.384, 13.436], [10.352, 9.984, 6.841], [2.77, 1.956, 11.691], [1.402, 10.177, 14.524], [9.738, 0.863, 8.971], [0.235, 6.023, 12.796], [5.798, 6.813, 7.254], [8.917, 5.59, 10.466], [4.536, 1.378, 9.078], [9.944, 0.983, 7.371], [3.575, 8.362, 7.703], [7.71, 9.027, 12.386], [6.461, 5.6, 6.425], [2.921, 3.157, 14.375], [6.073, 9.755, 7.096], [8.49, 1.527, 12.975], [9.519, 5.755, 8.99], [6.605, 8.215, 6.944], [3.15, 3.108, 7.461], [6.627, 10.364, 8.512], [1.504, 2.949, 9.39], [10.481, 7.232, 7.099], [4.712, 1.308, 22.608], [2.244, 0.614, 15.58], [1.21, 8.029, 23.998], [1.207, 9.283, 22.414], [6.042, 7.208, 15.848], [6.458, 5.444, 22.897], [8.18, 5.079, 15.859], [1.212, 6.557, 22.61], [6.458, 4.07, 24.368], [8.206, 9.285, 22.415], [9.959, 5.446, 22.897], [4.711, 2.777, 23.999], [4.701, 1.006, 16.097], [1.18, 5.978, 20.116], [4.84, 7.809, 17.32], [6.496, 8.023, 20.411], [8.209, 6.56, 22.607], [3.986, 8.142, 19.44], [9.472, 2.672, 16.97], [1.213, 4.032, 22.418], [2.91, -0.089, 20.774], [6.445, 0.221, 20.794], [3.072, 1.124, 17.397], [3.279, 5.078, 17.458], [4.764, 9.911, 20.021], [2.961, 1.63, 24.425], [2.959, 4.071, 24.376], [7.889, 10.266, 18.472], [8.14, 9.538, 20.29], [9.955, 1.631, 24.425], [2.961, 6.881, 24.425], [6.64, 2.594, 16.256], [2.917, 7.037, 16.998], [6.434, 0.9, 17.589], [6.068, 4.114, 14.067], [6.459, 9.321, 24.373], [8.21, 1.313, 22.599], [4.71, 6.56, 22.606], [3.377, 3.063, 17.128], [9.957, 0.195, 22.898], [1.041, 7.934, 17.054], [6.458, 6.878, 24.424], [9.959, 6.881, 24.423], [4.716, 9.284, 22.412], [4.707, 4.032, 22.416], [2.959, 0.195, 22.897], [6.464, 5.417, 20.751], [4.786, 5.841, 18.498], [1.208, 1.308, 22.614], [4.867, 6.639, 20.396], [4.711, 8.029, 23.997], [9.964, 0.068, 20.687], [2.96, 9.322, 24.366], [8.209, 2.779, 23.994], [4.8, 3.064, 15.342], [8.43, 4.897, 18.655], [8.21, 4.037, 22.412], [6.464, 1.628, 24.422], [8.209, 8.029, 23.998], [9.958, 4.072, 24.369], [6.462, 0.192, 22.897], [4.106, 9.007, 15.773], [9.292, 7.965, 20.129], [1.164, 9.647, 20.091], [8.074, 6.419, 19.882], [7.448, 7.469, 18.069], [1.209, 2.781, 24.002], [4.617, 5.012, 15.877], [2.96, 5.443, 22.902], [9.954, 9.322, 24.37], [1.807, 10.364, 18.34], [8.807, 7.598, 15.435], [8.783, 1.336, 15.142], [1.678, 4.892, 18.63], [5.971, 5.939, 14.438], [5.439, 9.554, 18.029], [6.812, 2.687, 12.417], [1.265, 7.782, 19.257], [3.899, 4.094, 12.228], [9.869, 5.451, 20.758], [5.562, 2.862, 20.426], [4.188, 10.291, 14.503], [8.189, 8.734, 16.888], [4.561, 1.152, 18.834], [9.912, 9.037, 17.493], [2.646, 9.916, 13.469], [8.05, 3.624, 17.306], [0.19, 0.445, 13.803], [8.893, 3.106, 20.384], [5.39, 9.468, 13.34], [0.083, 6.272, 16.692], [3.047, 5.787, 20.835]]}, "run_times": ["melt and quench of 2 cells with the learned potential PET-MAD, 64 runs (164 atoms): 2,143 to 8,063 s each on 4 vCPUs (AMD EPYC, Intel Xeon).", "r²SCAN relaxation, 127 runs (164 atoms): 98 to 1,112 s each on 16 vCPUs (AMD EPYC, Intel Xeon).", "HSE06 single point, 3 runs (164 atoms): 463 to 929 s each on 16 vCPUs (AMD EPYC, Intel Xeon)."]}